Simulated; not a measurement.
{"formula": "Tl6ReCl12", "space_group": "R-3", "property": "plasma frequency and Fermi velocity", "method": {"name": "r²SCAN+rVV10", "program": "The DFT code and BoltzTraP2 26.3.1", "known_error": "In our tests on 28 metals, its plasma frequencies missed the measured ones by 13% in the median and were mostly too high, most of all in the magnets Fe and FeSn, at 1.7 and 2.6 times the measured."}, "notes": ["BoltzTraP2 interpolated the bands from 1476 irreducible k-points. The sums over the Fermi surface are at 300 K, without spin–orbit coupling. The plasma frequency is Drude's, unscreened. All electrons are taken to have one mean free path λ, which isn't calculated. Correlations that make electrons heavier are left out.", "These are the figures of the magnetic order that is given, and can change much with that order.", "The remaining notes are on the crystal's structure and ground state.", "Without a U, r²SCAN+rVV10 can turn an insulating oxide or halide with moments into a metal.", "The magnetic orders were compared without spin–orbit coupling, which is strong on Re, and can change which is lowest.", "r²SCAN+rVV10 can give a metal moments that are too large, or that the real one lacks, and can choose the wrong order."], "values": {"plasma_frequency_eV": 0.98, "rms_fermi_velocity_1e5_m_per_s": 1.58, "resistivity_times_mean_free_path_1e-16_ohm_m2": 86.1, "lowest_plasma_frequency_eV": 0.66, "highest_plasma_frequency_eV": 1.11, "resistivity_times_mean_free_path_along_best_axis_1e-16_ohm_m2": 70.5, "resistivity_times_mean_free_path_along_worst_axis_1e-16_ohm_m2": 154, "spin_polarisation_of_current_percent": 100}, "structure": {"cell": {"a": 12.755, "c": 11.794}, "sites": [["Tl", "18f", 0.0482, 0.2746, 0.6206], ["Re", "3a", 0, 0, 0], ["Cl", "18f", 0.0364, 0.2033, 0.377], ["Cl", "18f", 0.068, 0.1722, 0.8876]], "relaxed_in": "r²SCAN+rVV10", "starting_structure": "a calculated one from the Alexandria database"}, "ground_state": {"method": "r²SCAN+rVV10", "program": "dft", "energy_above_hull_meV_per_atom": 134, "magnetic_order": "ferromagnetic"}, "notes_on_the_results": {"notes": ["The plasma frequency is 1.11 eV in the ab plane and 0.66 along c, with a root mean square of 0.98.", "The resistivity times λ is 70.5 × 10⁻¹⁶ Ω m² in the ab plane and 154 along c, with a harmonic mean of 86.1.", "The mean plasma frequency is 0.98 eV for the majority spin and 0.05 eV for the minority spin, which add in squares. In these sums the two spins have 0.43 and 0.00 states per eV and atom. With one relaxation time, the current's spin polarisation is 100%, in favour of the majority spin.", "The remaining notes are on the crystal's structure and ground state.", "The ground state's Fermi level lies about 0.2 eV below a gap of about 0.9 eV, with 2 holes between them for every 19 atoms."]}, "run_times": {"this_property": ["r²SCAN+rVV10 single point with band energies, 12 runs (19 atoms, 160 k-points, spin-polarised): from 44 s (bands at 32 k-points) to 3.4 min (bands at 492 k-points) on 16 vCPUs (Intel Xeon), summing to 23 min.", "BoltzTraP2, band interpolation and Boltzmann transport, 5 runs (19 atoms, 9 bands): from 2 s (32 irreducible k-points) to 13 s (1,476 irreducible k-points) on 4 vCPUs (AMD EPYC), summing to 23 s.", "Together these used 6.2 vCPU-hours."]}}